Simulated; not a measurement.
{"material": "amorphous SiO₂/largely crystalline HfO₂ with an oxide layer of 50% Ga and 50% Yb", "family": "dipole layers between amorphous silica and largely crystalline hafnia", "design": {"dopant": "Ga", "codopant": "Yb", "share": 50}, "added_cations_1e14_per_cm2": {"Ga": 3.63, "Yb": 3.63}, "method": "Learned potentials made this structure. NEP89 quenched the two films, and PET-MAD relaxed them, and then, with every mass set to 25 u, melted the middle of the stack at 5000 K, held it at 3200 K for 4.5 ps, cooled it to 1400 K in 9 ps and then to 100 K, and relaxed it. r²SCAN in VASP at 420 eV (PAW, Γ point, dipole correction) then relaxed it for up to 12 steps, towards 0.12 eV/Å. Atoms tagged 0 stayed where the potentials put them, and those tagged 2 moved as one body. A threshold shift is the vacuum step of a blank, which is the same stack with a layer of HfO₂, less this stack's. The learned potential is poor for open 4f shells, so it melted Lu in place of Yb, and only the DFT relaxation tells the two apart. There Yb is trivalent, with its 4f electrons held in the core, so their levels are left out of the gap. Our DFT code has no PAW file of Eu, Gd or Yb with 4f in the core, so VASP calculated these cells. The undoped ones are our DFT code's.", "check_against_measurements": "This method missed its check: for six elements, differences between mean shifts were 0.32 V off, where 0.25 was allowed and predicting no change gives 0.44. That supports a large change's direction, and not its size. The other quantities are unchecked. No measured shift was compared for Ga. No measured shift was compared for Yb.", "limits": "There is no silicon channel, gate metal or fixed charge, and the layer was put at the interface by hand. The potentials have no explicit long-range electrostatics. PET-MAD's energies favour large dipoles more than r²SCAN's do, so it probably exaggerates differences between layers. The slab's free faces can set its gap. The melt's height is fixed by an assumed volume for each oxide, which the added thickness mostly repeats.", "note": "This is one small glass. Its step scatters from glass to glass by 0.6 to 1.2 V, depending on the layer, so only the mean of many is a prediction. A state's shares are of its weight inside VASP's PAW spheres, and another division would give other shares.", "zero_of_the_shifts": "The blank only adds HfO₂ to HfO₂, which should shift nothing, yet its vacuum step lies 0.26 ± 0.05 V from that of the stack with no layer, for an unknown cause. So the zero of these shifts is unsure by about that much, and those from the blank were mostly more negative than the measured ones.", "threshold_shift_of_all_cells_V": {"mean": 0.029, "standard_error": 0.077, "cells": 128, "mean_from_the_stack_with_no_layer": 0.294}, "r2SCAN": {"vacuum_step_hafnia_less_silica_eV": -1.639, "slab_gap_eV": 4.013, "highest_filled_state_shares": {"O": 0.9, "Si": 0.0, "Hf": 0.08, "Ga": 0.01, "Yb": 0.01}, "lowest_empty_state_shares": {"O": 0.21, "Si": 0.0, "Hf": 0.73, "Ga": 0.01, "Yb": 0.04}, "threshold_shift_V": -0.364, "largest_force_left_eV_per_angstrom": 0.115, "dopants": {"Ga": {"effective_coordination_number": 3.9, "oxygen_bond_angstrom": 1.863, "share_of_its_oxygens_on_Si": 0.33, "share_of_its_oxygens_on_Hf": 0.53}, "Yb": {"effective_coordination_number": 5.51, "oxygen_bond_angstrom": 2.213, "share_of_its_oxygens_on_Si": 0.33, "share_of_its_oxygens_on_Hf": 0.62}}, "Si_O_Si_bridges": 42, "oxygens_on_one_Si": 12, "O_O_bonds": 0}, "structure_from_the_learned_potentials": {"cell_angstrom": [10.5, 10.5, 30.0], "elements": "O O Si O Si Si Si O O O O Si O O O O O O O Si O Si O Si O Si Si O O Si O Si O O O O O Si O O Si O Si Si O O Si O O O O Si Si O O O Si O Si O O O O O O O O Si O Si Si O Hf O O Hf O Hf O O Hf O Hf O O O O O Hf Hf O O Hf O O O O Hf O O Hf O O O O O O O Hf Hf O O O O Hf O Hf O Hf Hf O O Hf Hf Hf O O Hf O O Hf O Hf O O O O Hf O Hf O O O O O O O Ga Ga Yb O Yb Yb O O Yb O O O Ga O O O Ga", "tags": "01110001101101101001010101101101101111000100010111111011000110001001110122111111122221211221121121211211112212212122222112221121222221112211212111111111111111111111", "positions_angstrom": [[1.367, 3.552, 9.453], [1.305, 5.008, 11.695], [6.876, 4.851, 10.0], [4.72, 4.478, 12.979], [2.68, 0.043, 7.658], [1.785, 3.06, 7.957], [7.221, 2.867, 6.342], [5.149, 9.924, 13.91], [9.025, 9.423, 11.484], [1.906, 1.447, 7.89], [6.787, 0.107, 11.966], [2.75, 9.173, 12.364], [5.672, 4.278, 9.045], [1.138, 9.138, 12.199], [5.788, 6.906, 13.499], [3.459, 10.0, 9.004], [8.563, 7.482, 17.772], [0.466, 3.497, 7.032], [2.461, 7.602, 8.984], [6.861, 10.35, 16.128], [6.526, 1.433, 5.941], [2.082, 7.124, 14.566], [8.234, 2.994, 7.694], [7.899, 10.38, 10.786], [9.153, 5.465, 6.964], [5.995, 5.484, 12.818], [8.593, 2.625, 11.208], [6.089, 9.77, 7.175], [8.576, 1.259, 10.337], [6.147, 0.553, 13.384], [8.081, 5.749, 9.282], [10.453, 8.738, 11.184], [9.861, 3.511, 10.831], [5.876, 3.805, 6.555], [4.882, 3.635, 15.504], [10.254, 7.125, 11.277], [6.287, 5.749, 11.234], [0.941, 3.594, 10.974], [10.291, 7.312, 8.277], [7.688, 7.738, 7.752], [4.943, 3.433, 7.865], [0.945, 0.966, 13.924], [8.811, 6.591, 8.085], [9.366, 3.856, 6.812], [3.839, 0.305, 6.51], [3.635, 8.528, 11.16], [5.399, 0.698, 6.907], [3.063, 2.562, 13.893], [0.131, 1.56, 16.347], [7.154, 4.712, 13.698], [8.697, 6.347, 15.124], [0.242, 6.029, 12.378], [8.64, 4.949, 14.29], [5.242, 8.067, 8.965], [7.348, 3.519, 10.763], [9.551, 5.131, 12.97], [3.756, 8.474, 9.536], [8.5, 3.417, 5.422], [6.584, 8.789, 8.342], [5.523, 2.026, 13.366], [3.049, 8.234, 13.697], [1.533, 9.385, 7.361], [3.312, 3.668, 7.655], [7.314, 9.8, 9.391], [4.403, 7.662, 16.049], [0.505, 9.265, 9.754], [5.182, 1.82, 8.097], [2.174, 1.537, 13.02], [8.632, 2.197, 12.742], [4.556, 3.196, 13.956], [1.046, 8.33, 8.54], [1.559, 2.335, 11.768], [8.408, 9.657, 23.043], [4.91, 0.593, 24.57], [2.259, 10.397, 16.745], [10.353, 8.262, 20.36], [1.654, 7.366, 19.551], [8.395, 5.725, 18.69], [9.871, 6.328, 19.941], [6.629, 9.488, 19.002], [10.237, 2.784, 20.493], [10.156, 5.525, 22.762], [1.404, 4.406, 23.047], [3.158, 0.269, 22.759], [3.157, 5.516, 22.753], [0.799, 6.88, 13.624], [10.158, 0.274, 22.751], [8.411, 4.043, 20.726], [1.211, 5.388, 19.102], [6.658, 6.992, 24.144], [1.406, 0.591, 24.572], [9.599, 1.808, 18.732], [5.006, 0.297, 18.914], [1.404, 3.033, 24.522], [4.9, 4.063, 20.752], [3.106, 5.37, 18.387], [4.903, 3.035, 24.525], [8.391, 0.112, 19.148], [3.156, 2.991, 22.565], [7.25, 0.673, 14.692], [6.882, 2.637, 20.574], [8.405, 5.845, 24.578], [4.92, 9.468, 20.927], [1.217, 4.368, 20.868], [1.39, 9.379, 21.025], [1.352, 1.692, 20.618], [10.157, 8.248, 22.565], [6.657, 8.246, 22.561], [6.442, 8.12, 20.474], [10.158, 6.995, 24.15], [4.907, 5.843, 24.567], [10.249, 9.725, 18.92], [10.158, 2.998, 22.564], [4.226, 2.367, 18.532], [3.158, 6.99, 24.14], [3.157, 8.242, 22.556], [10.159, 1.741, 24.145], [6.659, 0.274, 22.754], [6.658, 1.739, 24.149], [3.39, 2.322, 20.454], [8.43, 1.384, 20.855], [8.409, 0.592, 24.571], [1.407, 9.656, 23.043], [3.158, 1.74, 24.15], [9.89, 3.281, 17.214], [5.133, 1.459, 20.808], [8.407, 8.287, 24.517], [3.143, 8.594, 20.298], [4.907, 8.284, 24.515], [8.409, 3.033, 24.519], [4.907, 4.402, 23.046], [6.658, 5.521, 22.755], [8.408, 4.408, 23.049], [8.044, 3.857, 17.792], [6.788, 1.604, 18.823], [4.566, 7.042, 20.358], [1.41, 8.285, 24.516], [4.909, 9.656, 23.043], [3.084, 0.364, 19.597], [8.777, 8.116, 15.967], [1.41, 5.844, 24.573], [0.984, 3.27, 18.564], [6.652, 2.994, 22.568], [10.293, 5.247, 17.625], [9.161, 3.64, 15.183], [3.053, 0.26, 12.527], [2.76, 5.732, 14.887], [5.233, 8.232, 14.52], [3.086, 8.728, 16.832], [5.931, 2.965, 17.301], [9.891, 9.576, 15.107], [9.328, 1.475, 14.474], [1.188, 0.862, 18.495], [5.663, 4.98, 17.926], [6.88, 8.772, 15.603], [4.082, 5.526, 16.468], [1.64, 7.942, 15.922], [6.962, 6.334, 19.878], [5.549, 0.499, 16.796], [0.919, 10.462, 15.54], [8.425, 9.088, 20.773], [3.941, 8.9, 18.421], [8.198, 10.425, 17.02], [4.763, 5.441, 19.49]]}, "structure_after_r2SCAN": {"cell_angstrom": [10.5, 10.5, 30.0], "elements": "O O Si O Si Si Si O O O O Si O O O O O O O Si O Si O Si O Si Si O O Si O Si O O O O O Si O O Si O Si Si O O Si O O O O Si Si O O O Si O Si O O O O O O O O Si O Si Si O Hf O O Hf O Hf O O Hf O Hf O O O O O Hf Hf O O Hf O O O O Hf O O Hf O O O O O O O Hf Hf O O O O Hf O Hf O Hf Hf O O Hf Hf Hf O O Hf O O Hf O Hf O O O O Hf O Hf O O O O O O O Ga Ga Yb O Yb Yb O O Yb O O O Ga O O O Ga", "tags": "01110001101101101001010101101101101111000100010111111011000110001001110122111111122221211221121121211211112212212122222112221121222221112211212111111111111111111111", "positions_angstrom": [[1.367, 3.552, 9.453], [1.338, 5.06, 11.69], [6.881, 4.85, 10.001], [4.715, 4.547, 12.958], [2.68, 0.043, 7.658], [1.785, 3.06, 7.957], [7.221, 2.867, 6.342], [5.192, 9.99, 13.854], [9.032, 9.452, 11.485], [1.906, 1.447, 7.89], [6.805, 0.19, 11.903], [2.774, 9.221, 12.348], [5.672, 4.278, 9.045], [1.161, 9.184, 12.19], [5.82, 6.952, 13.511], [3.459, 10.0, 9.004], [8.715, 7.648, 17.723], [0.466, 3.497, 7.032], [2.461, 7.602, 8.984], [6.95, 10.507, 16.076], [6.526, 1.433, 5.941], [2.111, 7.216, 14.564], [8.234, 2.994, 7.694], [7.929, 10.413, 10.755], [9.153, 5.465, 6.964], [6.003, 5.537, 12.803], [8.631, 2.638, 11.192], [6.089, 9.77, 7.175], [8.64, 1.279, 10.297], [6.176, 0.632, 13.321], [8.081, 5.749, 9.282], [10.465, 8.77, 11.195], [9.876, 3.568, 10.839], [5.876, 3.805, 6.555], [4.942, 3.704, 15.45], [10.269, 7.16, 11.295], [6.302, 5.774, 11.22], [0.958, 3.645, 10.975], [10.291, 7.312, 8.277], [7.688, 7.738, 7.752], [4.943, 3.433, 7.865], [0.982, 0.993, 13.89], [8.811, 6.591, 8.085], [9.366, 3.856, 6.812], [3.839, 0.305, 6.51], [3.648, 8.544, 11.155], [5.399, 0.698, 6.907], [3.094, 2.595, 13.886], [0.277, 1.721, 16.3], [7.169, 4.753, 13.665], [8.684, 6.396, 15.111], [0.28, 6.075, 12.393], [8.646, 4.999, 14.273], [5.242, 8.067, 8.965], [7.363, 3.518, 10.763], [9.602, 5.168, 12.989], [3.756, 8.474, 9.536], [8.5, 3.417, 5.422], [6.584, 8.789, 8.342], [5.543, 2.1, 13.292], [3.08, 8.298, 13.684], [1.533, 9.385, 7.361], [3.312, 3.668, 7.655], [7.314, 9.8, 9.391], [4.464, 7.752, 16.029], [0.505, 9.265, 9.754], [5.182, 1.82, 8.097], [2.208, 1.578, 12.997], [8.698, 2.194, 12.723], [4.578, 3.249, 13.92], [1.046, 8.33, 8.54], [1.589, 2.392, 11.762], [8.581, 9.913, 22.906], [5.083, 0.848, 24.433], [2.354, 10.516, 16.701], [10.521, 8.521, 20.228], [1.812, 7.627, 19.399], [8.574, 5.88, 18.69], [10.056, 6.583, 19.864], [6.799, 9.716, 18.883], [10.423, 3.018, 20.389], [10.329, 5.781, 22.624], [1.577, 4.662, 22.91], [3.331, 0.525, 22.621], [3.33, 5.772, 22.615], [0.819, 6.948, 13.636], [10.331, 0.53, 22.613], [8.586, 4.318, 20.584], [1.366, 5.63, 19.007], [6.831, 7.248, 24.006], [1.579, 0.847, 24.434], [9.776, 2.034, 18.663], [5.161, 0.519, 18.832], [1.576, 3.289, 24.384], [5.074, 4.314, 20.656], [3.267, 5.599, 18.337], [5.076, 3.29, 24.388], [8.542, 0.36, 19.041], [3.329, 3.246, 22.428], [7.29, 0.754, 14.6], [7.048, 2.869, 20.456], [8.578, 6.1, 24.44], [5.092, 9.709, 20.797], [1.387, 4.622, 20.754], [1.558, 9.62, 20.893], [1.52, 1.946, 20.537], [10.33, 8.503, 22.427], [6.83, 8.502, 22.423], [6.604, 8.368, 20.35], [10.331, 7.251, 24.012], [5.08, 6.099, 24.429], [10.394, 9.972, 18.8], [10.331, 3.254, 22.426], [4.422, 2.595, 18.45], [3.331, 7.245, 24.003], [3.33, 8.498, 22.419], [10.332, 1.997, 24.008], [6.832, 0.529, 22.616], [6.831, 1.995, 24.011], [3.573, 2.558, 20.351], [8.584, 1.644, 20.757], [8.582, 0.847, 24.434], [1.58, 9.912, 22.905], [3.331, 1.995, 24.012], [10.032, 3.459, 17.148], [5.315, 1.706, 20.716], [8.58, 8.542, 24.379], [3.306, 8.814, 20.196], [5.08, 8.54, 24.377], [8.582, 3.289, 24.382], [5.08, 4.657, 22.909], [6.831, 5.776, 22.618], [8.581, 4.664, 22.911], [8.199, 4.038, 17.782], [6.943, 1.808, 18.736], [4.723, 7.295, 20.262], [1.582, 8.541, 24.378], [5.082, 9.911, 22.905], [3.246, 0.631, 19.498], [8.839, 8.171, 15.902], [1.582, 6.1, 24.435], [1.164, 3.489, 18.455], [6.825, 3.25, 22.43], [10.416, 5.429, 17.575], [9.154, 3.7, 15.175], [3.085, 0.31, 12.47], [2.765, 5.813, 14.902], [5.309, 8.322, 14.51], [3.169, 8.848, 16.818], [6.112, 3.145, 17.208], [9.931, 9.658, 15.105], [9.375, 1.531, 14.49], [1.358, 1.09, 18.401], [5.803, 5.149, 17.791], [6.958, 8.904, 15.626], [4.192, 5.628, 16.391], [1.698, 8.063, 15.914], [7.054, 6.566, 19.73], [5.646, 0.682, 16.731], [0.976, 10.54, 15.534], [8.591, 9.344, 20.655], [4.115, 9.147, 18.345], [8.301, 10.754, 16.916], [4.988, 5.699, 19.381]]}, "run_times": ["melt and quench of 2 cells with the learned potential PET-MAD, 64 runs (164 atoms): 2,583 to 5,877 s each on 4 vCPUs (AMD EPYC, Intel Xeon).", "r²SCAN relaxation in VASP, 128 runs (164 atoms): 961 to 6,635 s each on 16 vCPUs (AMD EPYC, Intel Xeon).", "HSE06 single point in VASP, 4 runs (164 atoms): 1,147 to 1,885 s each on 16 vCPUs (AMD EPYC, Intel Xeon)."]}